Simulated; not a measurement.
{"material": "amorphous As₁₇Se₅₅Te₂₈", "family": "infrared chalcogenide glasses", "design": {"base": "Se", "second": "Te", "second_percent": 28, "third": "As", "third_percent": 17, "fourth": null, "fourth_percent": 0}, "nominal_atomic_percent": {"As": 17.0, "Se": 55.0, "Te": 28.0}, "method": "One cell of this glass. A learned potential (a NEP) made a melt of about 100 atoms at 1400 K. The DFT code then cooled it on r²SCAN+rVV10's own forces, from 1200 to 300 K at 14 K/ps under 0.3 GPa, at Γ, with large-core PAW datasets, a cutoff of 300 eV, a smearing of 0.15 eV, steps of 10 fs and a loose convergence of the electrons. It then relaxed the atoms and the volume at 0 K, with its usual datasets. One cell's values scatter about the glass's. The load was chosen to bring six trial glasses near their measured densities when a learned potential cooled them. So fast a quench leaves more disorder than a real glass has, and the composition may really crystallise or unmix. The DFT code calculated the cells in r²SCAN+rVV10 at Γ, without spin. A cell counts as relaxed if no force is over 0.15 eV/Å. A learned potential proposes how the ions follow a strain or a field, and directions in which it slides are pinned. That can leave one cell's modulus a fifth too high. The moduli are Voigt's averages, an upper bound. Neighbours are counted within 0.4 Å of the sum of their covalent radii but not across four-membered rings, and their means are over the atoms. The mean bond length averages each kind of bond's median. The formation energy is from the elements' crystals, in the same build and at the same cutoff but on their own k-meshes, with no correction. The electrons' responses are plain r²SCAN's. ε∞ and the Born charges are by perturbation theory, on a shifted 2×2×2 mesh. The spectrum is the DFT code's, of independent electrons on a 2×2×2 mesh, with the empty bands raised by HSE06's shift. Tauc's line is fitted where α is 100,000 to 400,000 per cm. The index is at 1550 nm, from that spectrum alone. The index leaves out the defects' absorption, below the Tauc gap or under 0.25 eV in r²SCAN. From that cut up to the foot of the range of Tauc's fit, or to 0.2 eV above the cut if that is higher, ε₂ is capped by a curve of Tauc's form, (1 − cut/E)², which is scaled to meet the spectrum there, so that ε₂ falls to zero with no step. That shape is a choice. The cut, and the share of ε₂ that the cap keeps, are the whole glass's. A nearly gapless cell's index can be a fifth from the others'. In plain r²SCAN this cell's gap is 1.02 eV at Γ, but 0.82 eV on the spectrum's mesh, so a gap at Γ overstates its band gap.", "check_against_measurements": "None of these values has been checked against measurements.", "atoms_in_the_cell": {"As": 16, "Se": 53, "Te": 27}, "density_g_per_cm3": 4.698, "youngs_modulus_gpa": null, "mean_coordination": 2.312, "mean_bond_length_angstrom": 2.527, "formation_energy_ev_per_atom": 0.055, "static_dielectric_constant": 16.602, "refractive_index": 3.215, "tauc_gap_ev": 1.109, "bulk_modulus_gpa": null, "shear_modulus_gpa": null, "electronic_dielectric_constant": 9.988, "hse06_gap_between_levels_at_gamma_ev": 1.415, "failures": [], "structure_relaxed_by_dft": {"cubic_cell_side_angstrom": 14.614, "positions_angstrom": {"As": [[12.417, 7.152, 2.992], [2.835, 10.971, 1.512], [13.811, 11.272, 8.289], [10.179, 5.438, 14.478], [6.862, 11.099, 5.439], [8.042, 8.667, 1.475], [0.104, 3.249, 7.126], [7.559, 8.826, 6.28], [0.163, 0.281, 5.021], [0.044, 14.03, 11.494], [7.65, 3.513, 4.125], [3.968, 3.145, 1.766], [3.591, 9.058, 12.998], [10.332, 11.076, 3.179], [4.873, 1.12, 11.402], [7.943, 0.851, 7.581]], "Se": [[13.288, 2.085, 5.543], [2.577, 9.629, 10.876], [3.608, 6.553, 8.424], [8.853, 12.483, 12.602], [9.694, 10.168, 9.349], [2.387, 6.819, 1.282], [5.869, 9.153, 12.441], [10.999, 5.218, 3.364], [0.448, 10.792, 1.14], [7.825, 7.247, 9.549], [9.632, 6.89, 12.575], [7.542, 11.04, 9.422], [5.091, 0.436, 13.666], [6.093, 2.583, 5.664], [6.498, 5.611, 10.486], [5.279, 12.788, 2.885], [8.104, 6.323, 1.169], [14.231, 5.69, 3.575], [2.415, 1.24, 5.103], [13.106, 13.551, 8.343], [9.657, 9.651, 14.504], [4.036, 8.485, 5.175], [12.803, 7.301, 0.581], [0.943, 1.472, 8.531], [12.394, 10.27, 6.462], [2.945, 12.858, 3.027], [6.109, 7.334, 5.09], [9.528, 1.86, 4.392], [8.568, 12.292, 2.123], [5.838, 13.399, 7.76], [9.421, 4.927, 7.023], [14.207, 13.863, 13.751], [3.392, 14.062, 10.534], [9.375, 14.132, 9.07], [11.503, 10.199, 1.221], [5.795, 10.525, 3.374], [8.575, 14.596, 5.361], [1.341, 7.272, 3.372], [12.416, 13.802, 10.581], [9.302, 8.923, 3.564], [8.855, 3.498, 13.836], [6.237, 3.784, 7.745], [2.654, 6.887, 6.284], [5.573, 3.642, 13.271], [14.084, 5.403, 14.484], [14.278, 0.047, 2.663], [13.015, 4.019, 8.686], [12.31, 8.424, 9.721], [4.878, 11.439, 6.762], [10.831, 13.22, 13.62], [3.387, 6.536, 12.701], [1.167, 11.765, 6.958], [3.536, 11.875, 14.033]], "Te": [[12.383, 3.963, 13.193], [4.57, 5.707, 1.96], [7.962, 14.444, 11.265], [2.481, 14.329, 14.005], [11.491, 2.477, 0.798], [10.051, 14.211, 1.266], [0.172, 5.374, 9.919], [14.121, 2.475, 1.891], [3.787, 4.011, 8.281], [10.518, 5.517, 10.648], [6.127, 9.025, 8.563], [10.22, 11.337, 7.073], [2.746, 3.542, 4.074], [3.313, 3.275, 11.923], [13.235, 8.758, 12.094], [11.623, 5.408, 5.872], [1.457, 2.694, 14.071], [3.704, 0.211, 8.115], [9.937, 2.553, 8.028], [0.515, 10.708, 11.902], [9.346, 3.01, 11.219], [5.883, 6.292, 12.967], [14.048, 11.257, 3.416], [0.562, 2.18, 11.105], [6.44, 2.199, 2.21], [0.963, 9.847, 5.293], [14.371, 7.649, 8.4]]}}, "notes_on_the_results": {"why_null": "Values of youngs_modulus_gpa, bulk_modulus_gpa and shear_modulus_gpa that aren't known to be sound are left out."}, "run_times": ["melt and quench on a learned NEP in LAMMPS, and an anneal on PET-MAD-S 1.6, of which only 4 hot melts are used here, 6 runs (96 to 104 atoms): 1,053 to 1,174 s each on 4 vCPUs (AMD EPYC).", "r²SCAN+rVV10 dynamics in the DFT code, for one of a quench's four stages, 16 runs (96 to 104 atoms): 176 to 301 s each on one H100.", "r²SCAN+rVV10 relaxation, 4 runs (96 to 104 atoms): 573 to 909 s each on 8 vCPUs (Intel Xeon).", "r²SCAN optical spectrum and HSE06 levels in the DFT code, 4 runs (96 to 104 atoms): 170 to 584 s each on 16 vCPUs (AMD EPYC, Intel Xeon).", "r²SCAN+rVV10 elastic constants in the DFT code, with the ions' moves proposed by the learned potential PET-MAD-S 1.6, 4 runs (96 to 104 atoms): 195 to 774 s each on 16 vCPUs (AMD EPYC, Intel Xeon).", "r²SCAN response to a field in the DFT code, 4 runs (96 to 104 atoms): 20 to 23 s each on one H100.", "r²SCAN+rVV10 force constants in the DFT code, along moves proposed by the learned potential PET-MAD-S 1.6, 4 runs (96 to 104 atoms): 198 to 248 s each on 16 vCPUs (AMD EPYC, Intel Xeon)."]}